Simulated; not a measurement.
{"formula": "ScMgAgSn", "space_group": "Pmmm", "property": "optical response and colour of a metal", "method": {"name": "r²SCAN", "program": "dft", "known_error": "In our tests on 21 metals, its reflectance near 633 nm missed the measured one by 4 percentage points in the median, but by 19 to 28 in copper, TiN and AuAl₂, and in an earlier test by 38 in VN."}, "notes": ["The spectrum is that of independent particles, without local fields or spin–orbit coupling. The free electrons' damping isn't calculated, but taken as 0.1 eV. The transitions between bands are smeared by 0.1 eV, and their lifetimes, which would smooth peaks and dips, are left out.", "A reflectance is a flat surface's at normal incidence, and the colour is that of its mirror reflection in daylight. They and ε are means over polarisations. The film is free-standing and has that mean ε, and the sunlight is AM1.5G. The sphere is far smaller than the wavelength, and a value for a range is a mean over photon energy.", "r²SCAN puts the filled d bands of Ag too high, so any transitions from them begin too low, in a true metal by some tenths of an eV.", "The lowest plasmon is taken as the first energy at which ε₁ rises through zero with an ε₂ under 2, or under 5 if that zero is sharp. The strongest peak of energy loss can lie far higher. Over 8 eV ε₁ often grazes zero, so the plasmon can be many eV wide, and another zero could have counted. Its energy hasn't been tested against measurement."], "structure": {"cell": {"a": 4.079, "b": 4.348, "c": 4.652}, "sites": [["Sc", "1a", 0, 0, 0], ["Mg", "1g", 0, 0.5, 0.5], ["Ag", "1d", 0.5, 0, 0.5], ["Sn", "1f", 0.5, 0.5, 0]], "relaxed_in": "r²SCAN", "starting_structure": "a calculated one from the Alexandria database"}, "values": {"unscreened_plasma_energy_of_free_electrons_eV": 4.92, "least_unscreened_plasma_energy_over_polarisations_eV": 4.58, "polarisation_of_plasmon_and_onset": "along b", "lowest_plasmon_eV": 12.88, "interband_onset_eV": null, "reflectance_percent": {"450 nm": 50, "550 nm": 50, "633 nm": 51, "650 nm": 51}, "permittivity_at_633_nm": {"ε1": 1.2, "ε2": 19}, "interband_ε2": {"0.5 eV": 37, "0.75 eV": 23, "1 eV": 19, "1.25 eV": 16, "1.5 eV": 17, "2 eV": 18, "3 eV": 13, "5 eV": 8.5}, "colour_CIELAB": {"L*": 76, "a*": 0, "b*": 1, "C*": 1}, "sunlight_absorbed_by_an_opaque_piece_percent": 43, "daylight_through_a_10_nm_film_percent": 26, "width_of_hyperbolic_range_eV": 0.0, "absorption_of_a_small_sphere_in_water_um2_per_um3": {"400 to 700 nm": 17, "700 to 1350 nm": 7.2}, "mean_interband_ε2_from_800_to_2500_nm": 21}, "ground_state": {"method": "r²SCAN", "program": "dft", "energy_above_hull_meV_per_atom": 57, "magnetic_order": "none"}, "notes_on_the_results": {"notes": ["The free electrons' plasma energy is 4.92 eV (5.1 along a, 5.1 along b and 4.6 along c). The plasmon is given for light polarised along b, where the crystal conducts best. That polarisation's ε₁ first rises through zero at 1.90 eV, but with an ε₂ of 15 that is too damped to count as a plasmon. The lowest zero that is sharp, or has little loss, is the plasmon at 12.88 eV.", "For light polarised along b, the ε₂ of the transitions between bands is already over 1 at 0.3 eV, the lowest energy that is looked at, so no onset is given. A clear window, in which it stays under 1 just above the plasmon, is looked for only where the plasmon lies under 5 eV.", "At 633 nm, by axis, ε is −0.08 + 13i along a, 0.33 + 14i along b and 3.5 + 29i along c. Depending on the polarisation, it reflects 47% along a, 48% along b and 58% along c, a contrast of 10 points by the unrounded values.", "The absorption of a small sphere of it in water has no strong, clear peak between 0.5 and 5 eV, but rises to 65 μm² per μm³ by 5 eV. The sphere's plasmon needs ε₁ near −3.5 and a small ε₂.", "From 3.30 eV to 4.51 eV, ε₁ is negative for one polarisation and positive for another, and that is the widest of several such stretches. But to count as hyperbolic it has to be larger in size than ε₂ in both, and no such range is 0.05 eV wide. Within that stretch it comes nearest at 3.96 eV, where ε is 1.8 + 9.2i along a, −2.4 + 10i along b and −5.6 + 8.3i along c."]}, "run_times": {"this_property": ["r²SCAN single point with independent-particle optics (4 atoms, 720 k-points, 360-point k-mesh for the optics, 59 bands, k·p interpolation between the k-points): 40 s on 4 vCPUs (AMD EPYC)."]}}